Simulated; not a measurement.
{"formula": "Hf3N2", "space_group": "R3m", "property": "band gap", "method": {"name": "HSE06, without phonons or spin–orbit coupling", "program": "dft", "known_error": "In our tests HSE06 closed several narrow gaps, of up to 0.3 eV, and an optical one of 0.75 eV. A zero can also be false where the real crystal has a lower symmetry."}, "notes": ["The calculation keeps the crystal's symmetry, so it could miss a gap that needs orbitals or charges to order, or atoms to pair."], "structure": {"cell": {"a": 3.184, "c": 23.752}, "sites": [["Hf", "3a", 0, 0, 0], ["Hf", "3a", 0, 0, 0.2222], ["Hf", "3a", 0, 0, 0.4459], ["N", "3a", 0, 0, 0.6105], ["N", "3a", 0, 0, 0.7258]], "relaxed_in": "r²SCAN", "starting_structure": "a calculated one from the Alexandria database"}, "values": {"band_gap_eV": 0.0}, "ground_state": {"method": "r²SCAN", "program": "dft", "energy_above_hull_meV_per_atom": 107, "band_gap_eV": 0.0, "band_gap_with_spin_orbit_eV": 0.0, "magnetic_order": "none"}, "notes_on_the_results": {"notes": ["The remaining notes are on the crystal's structure and ground state.", "The crystal lies 107 meV per atom above another structure of this formula, one from the Materials Project in space group R-3m."]}, "run_times": {"this_property": ["HSE06 single point with band energies (5 atoms, 432 k-points, bands at 7 k-points): 39 s on 16 vCPUs (AMD EPYC)."]}}